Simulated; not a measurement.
{"formula": "Zr(Se2O5)(SeO4)", "space_group": "Cc", "property": "elastic stiffness", "method": {"name": "r²SCAN, from the stresses under strains of about 1% with the atoms relaxed, at 0 K", "program": "dft", "known_error": "In our tests of r²SCAN on semiconductors and insulators without moments, the bulk modulus was typically 6% from the measured one (167 crystals), and the shear modulus 4%, mostly too high (57)."}, "notes": ["The constants are the independent ones, in Voigt's notation, with x along a and y in the plane of a and b.", "The first three moduli are a polycrystal's, as Hill's means of Reuss's and Voigt's bounds, and they give the sound speeds and the Debye temperature. The hydrostatic bulk modulus is a single crystal's, in the limit of zero pressure. The minimum conductivity is Cahill's estimate of what vibrations alone would carry in the same solid fully disordered, at high temperature, and isn't the crystal's.", "An elastically stable crystal can still have unstable vibrations.", "The remaining notes are on the crystal's structure and ground state.", "The gap in r²SCAN is typically 20 to 30% too narrow, by our tests."], "caution": "Some of these results are doubtful; see the notes after them.", "structure": {"cell": {"a": 14.005, "b": 7.192, "c": 9.847, "beta": 123.63}, "sites": [["Zr", "4a", 0, 0.1947, 0], ["Se", "4a", 0.066, 0.3986, 0.7338], ["Se", "4a", 0.2775, 0.0354, 0.7988], ["Se", "4a", 0.325, 0.4135, 0.6572], ["O", "4a", 0.0509, 0.3717, 0.1999], ["O", "4a", 0.0808, 0.3605, 0.913], ["O", "4a", 0.1483, 0.0429, 0.1435], ["O", "4a", 0.1897, 0.3477, 0.7655], ["O", "4a", 0.3239, 0.1631, 0.6848], ["O", "4a", 0.359, 0.1488, 0.323], ["O", "4a", 0.379, 0.3971, 0.5442], ["O", "4a", 0.4563, 0.2101, 0.0881], ["O", "4a", 0.4438, 0.4769, 0.8362]], "relaxed_in": "r²SCAN", "starting_structure": "a calculated one from the Alexandria database"}, "values": {"bulk_modulus_GPa": 39.0, "shear_modulus_GPa": 16.4, "young_modulus_GPa": 43.1, "poisson_ratio": 0.32, "elastically_stable": true, "elastic_constants_GPa": {"C11": 82.5, "C12": 27.7, "C13": 37.0, "C22": 58.9, "C23": 23.0, "C33": 48.9, "C44": 10.2, "C55": 33.1, "C66": 21.4, "C15": -2.5, "C25": 10.2, "C35": -1.6, "C46": 8.5}, "density_g_per_cm3": 3.8, "hydrostatic_bulk_modulus_GPa": 37.3, "bulk_modulus_bounds_GPa": [37.3, 40.6], "shear_modulus_bounds_GPa": [13.0, 19.8], "universal_anisotropy_index": 2.7, "bulk_over_shear_modulus": 2.38, "young_moduli_along_x_y_z_GPa": [51.9, 42.3, 29.8], "linear_compressibilities_along_x_y_z_per_TPa": [2.3, 11.1, 13.4], "longitudinal_sound_speed_km_per_s": 4.0, "transverse_sound_speed_km_per_s": 2.08, "mean_sound_speed_km_per_s": 2.33, "debye_temperature_K": 275, "minimum_lattice_thermal_conductivity_W_per_m_K": 0.72}, "ground_state": {"method": "r²SCAN", "program": "dft", "energy_above_hull_meV_per_atom": 39, "magnetic_order": "none"}, "notes_on_the_results": {"notes": ["The crystal is so anisotropic that its polycrystal's shear modulus, and what follows from that, is only a rough guide."]}, "run_times": {"this_property": ["r²SCAN relaxation in a fixed cell for the elastic constants, 9 runs (26 atoms, 48 k-points): from 31 s (8 steps) to 1.7 min (10 steps) on 16 vCPUs, summing to 9.4 min."]}}